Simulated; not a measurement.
{"formula": "Zr6Fe5Co", "space_group": "Immm", "property": "magnetic ground state among collinear orders", "method": {"name": "r²SCAN", "program": "dft", "known_error": "On metals of V to Ni other than oxides and halides in our tests, it told rightly whether a magnet has a net moment or is an antiferromagnet in 82 of 96, made strong magnets' net moments 14% too large on average, and gave moments to 13 of 22 that have no magnetic order. Its competing phases and elements may have used any of our builds. Put on one zero, their energies agreed within 0.13 meV per atom in nine of ten, but about one magnetic run in fifty ended in another state."}, "notes": ["The moments are spins alone, and a site's is that within a sphere whose radius is about 0.4 of its atom's shortest bond.", "A label such as Zr1 counts that element's sites, in the structure's order.", "r²SCAN puts the magnetic metals Cr, Fe and Co too low in energy beside many of their compounds, so one that has been made can seem unstable, most of all where that element is among its competing phases.", "Plain r²SCAN's moments in the antiferromagnetic metals that we tested were about right where the measured ones are large, but 1 to 2 μB too high where those are about 2 μB or less. Plain r²SCAN also gives moments, small or large, to many metals that have no magnetic order."], "caution": "Some of these results are doubtful; see the notes after them.", "values": {"magnetic_order": "antiferromagnetic", "kind_of_order_is_decided_in_this_method": true, "net_moment_μB_per_formula_unit": 0.0, "site_moments_μB": {"Zr1": [0.06, -0.06], "Fe1": [1.46, -1.46], "Fe2": [1.44, -1.44], "Fe3": [1.44, -1.44], "Co": [1.39, -1.39]}, "list_of_orders": [{"order": "the ground state's order (spins opposed in all of the Co–Fe1 pairs at 3.15 Å, all of the Fe2–Fe3 pairs at 3.15 Å and none of the Fe1–Fe2 pairs at 3.20 Å)", "energy_meV_per_magnetic_atom": -21}, {"order": "spins opposed in none of the Co–Fe1 pairs at 3.15 Å, none of the Fe2–Fe3 pairs at 3.15 Å and half of the Fe1–Fe2 pairs at 3.20 Å", "energy_meV_per_magnetic_atom": -6.1}, {"order": "parallel spins (1.7 μB on Fe)", "energy_meV_per_magnetic_atom": 0}, {"order": "Co opposed to Fe (spins opposed in all of the Co–Fe1 pairs at 3.15 Å, none of the Fe2–Fe3 pairs at 3.15 Å and none of the Fe1–Fe2 pairs at 3.20 Å) (1.1 μB on Co)", "energy_meV_per_magnetic_atom": 55}]}, "structure": {"cell": {"a": 4.534, "b": 6.293, "c": 13.611}, "sites": [["Zr", "4g", 0, 0.2481, 0], ["Zr", "8l", 0, 0.2509, 0.3325], ["Fe", "2b", 0, 0.5, 0.5], ["Fe", "4i", 0, 0, 0.1661], ["Fe", "4j", 0.5, 0, 0.3337], ["Co", "2c", 0.5, 0.5, 0]], "relaxed_in": "r²SCAN", "starting_structure": "a calculated one from the Alexandria database"}, "ground_state": {"method": "r²SCAN", "program": "dft", "energy_above_hull_meV_per_atom": 97}, "notes_on_the_results": {"notes": ["By their coarse meshes of k-points, the list's energies can be several meV off.", "Spins are opposed in all of the Co–Fe1 pairs at 3.15 Å and in all of the Fe2–Fe3 pairs at 3.15 Å. The spins form alternating (010) layers, 3.1 Å apart.", "This is the lowest state found from 59 collinear starts. The list's distances and energies, per Fe or Co atom, are from rougher runs with fewer k-points, on one structure close to the final one. With the two compared states relaxed and with the full k-points, this state lies 11.9 meV per Fe or Co atom below the state whose large Fe and Co spins are parallel."]}}